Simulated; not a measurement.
{"film": "amorphous La₂O₃", "gas": "He", "method": "Plane-wave PAW DFT in VASP 6.6.1, at Γ, in fixed periodic cells with one neutral molecule or atom of the gas. The learned potential PET-MAD-S 1.6, with D3, proposed the sites and paths, and chose the optimiser's steps. Any structure here was then relaxed on r²SCAN+rVV10's own forces, with a cutoff of 400 eV and VASP's standard PAW datasets for most non-metals. Those settings also gave the vibrations, and leave multiple bonds such as N₂'s about 1% too long. Energies are single points at those structures, with more accurate datasets and a cutoff of 600 eV, in r²SCAN+rVV10, rev-vdW-DF2, PBE0-D3(BJ) and r²SCAN. The last lacks long-range dispersion, and any of them may prefer another site or path than the first's. Spin is assumed to be absent. Energies have no zero-point or thermal term, unless they say so.", "cells": "The film is modelled by 6 periodic cells, with no surface, which were chosen from 9 for a low energy and a wide gap. First the learned potential PET-MAD-S 1.6 quenched them from the melt at a median of about 400 K/ps, with springs to keep hot anions from pairing. r²SCAN, in an earlier build of our DFT code, then aged each by keeping whichever of over 100 local disturbances lowered it, and r²SCAN+rVV10 relaxed it to zero stress. This case tried 5 of them, with their atoms relaxed again in VASP.", "check_against_measurements": "This case has no verdict of its own. r²SCAN+rVV10's medians, with zero-point energy, were compared with measurements by marks that were set beforehand. Plain, melt-quenched amorphous SiO₂ passes, against silica glass. For He, Ne, H₂, O₂, Ar and N₂ the barriers to diffusion are off by 0.11 eV (14%) on average, and the permeabilities, at 200 to 1,000 °C, by a factor of 5. With Kr too, the permeabilities' activation energies are off by 0.16 eV (19%). Ar's barriers are too high, and O₂'s and N₂'s too low. SiO₂ of ordinary density that was built by bond switching is too open: its permeabilities are about 30 times too high, and their activation energies just miss their mark of 25%. A looser set of four barriers to diffusion, whose real films may differ from these cells, is off by 44%, and misses its mark of 35%. He's in amorphous ZrSiO₄ is within 1%, and water's is too low by under 10% in SiO₂ and by about a quarter in porous SiCOH, but H₂'s in hydrogenated carbon is six times too high. Against membranes that probably have pores or defects, with no mark, the activation energies of He and H₂ in SiC:H are six to eight times too high, and in the most methylated SiCOH, He's is about 20% too high and CO₂'s a third of the measured one. So a deposited film may pass a gas far more easily than these cells do.", "known_errors": "These are of the barrier to permeation in r²SCAN+rVV10, with percentages of the values' mean size. A case's cells scatter by 0.42 eV (37%) on average, as a standard deviation, so a median of five is itself rough. In cells of 22 films, nearly all of light elements, eight k-points or single points in a second code (our DFT code) each moved it by under 0.01 eV (under 1%) on average. Relaxing at the final settings moved it by 0.02 eV (1%), mostly through one cell that fell by a fifth. In the learned potential, eight copies of the cell with one molecule lowered it by 0.04 eV (3%) on average, and by up to 0.12 eV, in the 20 that converged. A harder search from another seed gave the same value, to 0.03 eV, in 24 of 28 cells, a lower one in two, a higher one in one, and no path in one. ", "film_alone": {"atoms_in_a_cell": {"La": 42, "O": 63}, "density_g_per_cm3": 6.2, "median_gap_at_Γ_eV": {"r²SCAN+rVV10": 3.69, "rev-vdW-DF2": 3.25, "PBE0-D3(BJ)": 5.51, "r²SCAN": 3.78}}, "definitions": "A cell's path is the lowest that was found on which the gas can go on without end, in any one direction, through the periodic film. A window is a narrow place between two voids, and a top is a maximum of the energy along a path. The barrier to permeation is the highest top's energy minus the free gas's, and is negative where the whole path lies below that. The barrier to diffusion is that top's energy minus the cell's lowest site's, for a gas that has come to equilibrium among the sites. The gas has to stay whole, with no new covalent bond, though it may bind to a metal's ion, and H₂O, NH₃, HF and H₂ to any cation. Nothing here includes pinholes, cracks, grain boundaries, pores wider than a cell or transport after a reaction, any of which can carry far more in a real film. The potential searched the windows, dropping any hop in which the gas reacts, and it alone shows that a path joins up. DFT converged those of its tops that could be the highest, and their rivals, and then relaxed to both sides of the highest. A ring is a loop of the film's bonds at that top. The gas is followed in straight lines from the top to the minima on both sides, and may cross the smallest ring well before or after the top, which counts only if that ring is still whole. A larger ring is also named if one was found around the gas at the top. A top's lowest vibration is taken for the one along the path, and is left out. The gas's vibrations are harmonic, with the film held. One whose force constant is negative or under 0.05 eV/Å² is listed as soft, and is raised to that wherever it's used. The film's strain energy is that of its atoms as they stand, with the gas taken away, minus the relaxed film's. Two of the film's atoms count as bonded up to 0.33 Å beyond their covalent radii's sum, but not a metal to a metal, Si or Ge, nor two cations that only share an edge. A bond is listed as broken or made only if their distance also changes by more than 0.5 Å.", "cells_with_a_value": 5, "doubts": ["Some of these results are doubtful; see the notes after them."], "median_barrier_to_permeation_eV": {"r²SCAN+rVV10": 1.07, "rev-vdW-DF2": 1.12, "PBE0-D3(BJ)": 1.05, "r²SCAN": 1.12}, "methods_with_dispersion_agree_on_that": {"on_the_sign": true, "spread_eV": 0.07, "as_a_percent_of_r²SCAN+rVV10's": 7}, "median_barrier_to_diffusion_eV": {"r²SCAN+rVV10": 1.03, "rev-vdW-DF2": 1.04, "PBE0-D3(BJ)": 1.03, "r²SCAN": 1.03}, "r²SCAN+rVV10's_medians_with_the_gas's_zero-point_energy_eV": {"permeation": 1.14, "diffusion": 1.06}, "rough_permeability": {"about": "By transition-state theory at each cell's highest top alone: (kT/h) × (q_top/q_gas) × exp(−E/kT) × L²/(3V) ÷ RT. E is the barrier to permeation with no zero-point energy, L the path's repeat and V the cell's volume. q_top is the partition function of the gas's vibrations there, less the lowest, and q_gas the free ideal gas's in a unit volume, both from the bottoms of their wells. Every method takes r²SCAN+rVV10's vibrations. For a dilute gas, the flux through a film is this times the difference in pressure, divided by the thickness. It leaves out other paths and tops, tunnelling, the film's own motion and any change in the film on heating. It's therefore uncertain by a power of ten at best, and by many where the barrier is high, the film is cold or the cells differ.", "median_log10_of_mol_per_m_s_Pa": {"25 °C": {"r²SCAN+rVV10": -32.2, "rev-vdW-DF2": -33.1, "PBE0-D3(BJ)": -31.5, "r²SCAN": -33.1}, "200 °C": {"r²SCAN+rVV10": -25.3, "rev-vdW-DF2": -25.8, "PBE0-D3(BJ)": -24.8, "r²SCAN": -25.8}, "400 °C": {"r²SCAN+rVV10": -21.8, "rev-vdW-DF2": -22.1, "PBE0-D3(BJ)": -21.4, "r²SCAN": -22.2}}, "r²SCAN+rVV10's_in_each_cell": {"25 °C": [-35.1, -31.4, -33.9, -32.2, -31.7], "200 °C": [-27.1, -24.8, -26.4, -25.3, -24.8], "400 °C": [-23.1, -21.4, -22.6, -21.8, -21.3]}}, "by_cell": {"cell 1": {"search": "The potential tried 75 windows and relaxed 84 hops among 62 sites, in 29,604 force calls. The path repeats after 12.1 Å. DFT was run at 2 of its 7 tops, and at 4 of rival paths.", "highest_top": {"energy_above_the_free_gas_eV": {"r²SCAN+rVV10": 1.23, "rev-vdW-DF2": 1.3, "PBE0-D3(BJ)": 1.24, "r²SCAN": 1.29}, "r²SCAN+rVV10": {"it_is": "the highest of a few structures that were relaxed across the path, as no saddle converged near the proposed one", "zero-point_energy_above_the_free_gas's_eV": 0.08, "gas's_wavenumbers_per_cm": [620, 680], "nearest_contacts_Å": "He···O 2.16, He···O 2.16, He···O 2.19, He···La 2.37, He···La 2.38, He···La 2.53", "gas's_Bader_charge": -0.04, "from_its_centre_to_the_untouched_film's_nearest_atom_Å": 1.94, "film's_largest_move_Å": "O 0.26", "film's_strain_energy_eV": 0.24, "film's_bonds_changed": "none", "film's_atoms_within_4_Å_of_that_centre": "O 0.38 -1.98 0.77; O 0.76 1.17 -1.66; O -1.82 1.17 0.36; La -1.24 -0.75 1.87; La 2.27 -0.49 -0.50; La 0.23 2.51 0.20; O -1.47 -1.37 -1.99; O 2.14 1.44 1.18; La -1.50 1.08 -2.35; O -0.21 0.99 3.09; O 2.36 -1.26 -2.68; La -0.63 -3.85 -0.40"}}, "barrier_to_diffusion_eV": {"r²SCAN+rVV10": 1.06, "rev-vdW-DF2": 1.09, "PBE0-D3(BJ)": 1.08, "r²SCAN": 1.06}, "the_step_across_that_top_in_r²SCAN+rVV10": {"gas's_move_Å": 3.6, "film's_largest_move_Å": 0.3, "smallest_ring_found_that_the_gas_passes_through": "La₃O₃", "top_above_the_minima_on_its_two_sides,_at_the_relaxations'_settings_eV": [0.64, 0.19]}}, "cell 2": {"search": "The potential tried 74 windows and relaxed 95 hops among 61 sites, in 34,242 force calls. The path repeats after 11.9 Å. DFT was run at 3 of its 8 tops, and at 2 of rival paths.", "highest_top": {"energy_above_the_free_gas_eV": {"r²SCAN+rVV10": 1.03, "rev-vdW-DF2": 1.05, "PBE0-D3(BJ)": 0.84, "r²SCAN": 1.06}, "r²SCAN+rVV10": {"it_is": "a converged saddle", "zero-point_energy_above_the_free_gas's_eV": 0.06, "gas's_wavenumbers_per_cm": [380, 580], "nearest_contacts_Å": "He···O 2.36, He···O 2.36, He···O 2.41, He···La 2.43, He···La 2.44, He···La 3.00", "gas's_Bader_charge": -0.04, "from_its_centre_to_the_untouched_film's_nearest_atom_Å": 1.65, "film's_largest_move_Å": "O 1.12", "film's_strain_energy_eV": 0.48, "part_of_that_which_stays_once_the_film_is_relaxed_without_the_gas_eV": 0.05, "film's_bonds_changed": {"broken": {"La–O": 4}, "made": {"La–O": 3}}, "film's_atoms_within_4_Å_of_that_centre": "O 0.18 0.45 2.31; O 0.78 0.11 -2.23; O -2.31 -0.22 -0.65; La 1.98 -1.37 -0.31; La -1.69 1.29 1.20; La -0.55 2.09 -2.09; O -0.70 3.01 -0.06; La -0.93 -1.53 -2.71; O 1.17 -2.86 1.51; O 3.28 -0.10 1.30; O 1.18 -3.24 -1.46; O -2.08 -2.47 2.22; La -3.27 -2.22 0.19; La 2.25 0.99 3.10"}}, "barrier_to_diffusion_eV": {"r²SCAN+rVV10": 0.82, "rev-vdW-DF2": 0.79, "PBE0-D3(BJ)": 0.62, "r²SCAN": 0.79}, "the_step_across_that_top_in_r²SCAN+rVV10": {"gas's_move_Å": 4.0, "film's_largest_move_Å": 0.2, "smallest_ring_found_that_the_gas_passes_through": "La₄O₄", "top_above_the_minima_on_its_two_sides,_at_the_relaxations'_settings_eV": [0.65, 0.59]}}, "cell 3": {"search": "The potential tried 74 windows and relaxed 46 hops among 42 sites, in 18,482 force calls. The path repeats after 12.0 Å. DFT was run at 3 of its 7 tops, and at 8 of rival paths.", "highest_top": {"energy_above_the_free_gas_eV": {"r²SCAN+rVV10": 1.16, "rev-vdW-DF2": 1.21, "PBE0-D3(BJ)": 1.16, "r²SCAN": 1.22}, "r²SCAN+rVV10": {"it_is": "a converged saddle", "zero-point_energy_above_the_free_gas's_eV": 0.08, "gas's_wavenumbers_per_cm": [510, 730], "nearest_contacts_Å": "He···O 2.15, He···O 2.27, He···La 2.30, He···La 2.38, He···O 2.42, He···La 2.59", "gas's_Bader_charge": -0.05, "from_its_centre_to_the_untouched_film's_nearest_atom_Å": 1.79, "film's_largest_move_Å": "O 0.39", "film's_strain_energy_eV": 0.22, "film's_bonds_changed": "none", "film's_atoms_within_4_Å_of_that_centre": "O 0.82 -0.85 -1.80; O -1.17 -1.42 1.32; La -1.12 0.97 1.76; La 2.00 0.95 -0.86; O 0.12 2.40 0.26; La -0.91 -2.22 -0.97; O 2.77 0.10 1.24; La 1.64 -1.82 2.19; O 0.99 -3.40 0.37; O 0.09 0.03 3.63; La -1.32 3.09 -1.50; O 1.01 2.41 -2.60; O -3.36 0.82 1.38; La -0.14 0.15 -3.75; O -2.18 1.35 -2.87; O -3.38 -1.79 -0.83; O -1.74 -1.59 -3.19"}}, "barrier_to_diffusion_eV": {"r²SCAN+rVV10": 1.07, "rev-vdW-DF2": 1.1, "PBE0-D3(BJ)": 1.09, "r²SCAN": 1.08}, "the_step_across_that_top_in_r²SCAN+rVV10": {"gas's_move_Å": 2.9, "film's_largest_move_Å": 0.2, "smallest_ring_found_that_the_gas_passes_through": "La₃O₃", "top_above_the_minima_on_its_two_sides,_at_the_relaxations'_settings_eV": [0.88, 0.28]}}, "cell 4": {"search": "The potential tried 82 windows and relaxed 82 hops among 59 sites, in 36,407 force calls. The path repeats after 12.3 Å. DFT was run at 4 of its 13 tops, and at 12 of rival paths.", "highest_top": {"energy_above_the_free_gas_eV": {"r²SCAN+rVV10": 1.07, "rev-vdW-DF2": 1.12, "PBE0-D3(BJ)": 1.02, "r²SCAN": 1.12}, "r²SCAN+rVV10": {"it_is": "the highest of a few structures that were relaxed across the path, as no saddle converged near the proposed one", "zero-point_energy_above_the_free_gas's_eV": 0.07, "gas's_wavenumbers_per_cm": [390, 750], "nearest_contacts_Å": "He···O 2.08, He···La 2.28, He···O 2.37, He···O 2.43, He···La 2.62, He···O 2.89", "gas's_Bader_charge": -0.04, "from_its_centre_to_the_untouched_film's_nearest_atom_Å": 1.69, "film's_largest_move_Å": "O 0.40", "film's_strain_energy_eV": 0.3, "film's_bonds_changed": "none", "film's_atoms_within_4_Å_of_that_centre": "O 0.61 1.74 0.97; La -0.87 -1.60 -1.37; O 1.43 -1.89 -0.10; O -2.37 0.19 -0.51; La 2.05 -0.18 1.61; O -1.47 -2.32 0.91; La -1.61 2.44 -0.44; O 0.37 2.44 -1.86; La -2.83 -0.61 1.79; O -0.97 -0.45 -3.32; La 2.14 2.83 -0.36; O 3.55 1.20 0.63; O 1.17 0.48 3.62; La 0.55 -3.57 1.47; La -0.11 2.55 3.00"}}, "barrier_to_diffusion_eV": {"r²SCAN+rVV10": 0.95, "rev-vdW-DF2": 0.97, "PBE0-D3(BJ)": 0.92, "r²SCAN": 0.95}, "the_step_across_that_top_in_r²SCAN+rVV10": {"gas's_move_Å": 4.4, "film's_largest_move_Å": 0.2, "smallest_ring_found_that_the_gas_passes_through": "La₃O₃", "top_above_the_minima_on_its_two_sides,_at_the_relaxations'_settings_eV": [0.58, 0.95]}}, "cell 5": {"search": "The potential tried 74 windows and relaxed 39 hops among 49 sites, in 19,046 force calls. The path repeats after 17.1 Å. DFT was run at 2 of its 9 tops, and at 2 of rival paths.", "highest_top": {"energy_above_the_free_gas_eV": {"r²SCAN+rVV10": 1.07, "rev-vdW-DF2": 1.1, "PBE0-D3(BJ)": 1.05, "r²SCAN": 1.12}, "r²SCAN+rVV10": {"it_is": "a converged saddle", "zero-point_energy_above_the_free_gas's_eV": 0.06, "gas's_wavenumbers_per_cm": [270, 680], "nearest_contacts_Å": "He···O 2.09, He···O 2.28, He···La 2.41, He···O 2.69, He···La 2.74, He···O 3.11", "gas's_Bader_charge": -0.04, "from_its_centre_to_the_untouched_film's_nearest_atom_Å": 1.48, "film's_largest_move_Å": "O 0.62", "film's_strain_energy_eV": 0.42, "film's_bonds_changed": {"made": {"La–O": 1}}, "film's_atoms_within_4_Å_of_that_centre": "O 0.45 1.51 -1.37; O 0.17 -1.19 1.94; La -1.68 -1.64 0.53; O -1.96 -0.83 -1.65; La 2.17 -1.51 0.70; O 0.27 -3.00 -0.77; La 0.21 1.05 2.95; La -1.50 1.25 -2.63; La 2.10 0.56 -2.66; O -3.19 -0.26 1.31; O 3.45 -0.17 -0.88; La 0.35 3.60 -0.50; O 2.51 0.83 2.57; O -0.34 3.28 1.88; O -2.39 2.82 -0.89"}}, "barrier_to_diffusion_eV": {"r²SCAN+rVV10": 1.03, "rev-vdW-DF2": 1.04, "PBE0-D3(BJ)": 1.03, "r²SCAN": 1.03}, "the_step_across_that_top_in_r²SCAN+rVV10": {"gas's_move_Å": 4.0, "film's_largest_move_Å": 0.3, "smallest_ring_found_that_the_gas_passes_through": "La₄O₄", "larger_ring_found_around_the_gas_at_the_top": "La₅O₅", "top_above_the_minima_on_its_two_sides,_at_the_relaxations'_settings_eV": [0.47, 0.73]}}}, "notes_on_the_results": {"doubts": ["At cell 2's lowest site, the film has settled 0.16 eV below its first form, even with the gas taken out, so that energy counts from the settled film.", "At cell 3's lowest site, the relaxation stopped at its limit, with forces of up to 0.03 eV/Å."]}, "run_times": ["r²SCAN+rVV10 relaxation and vibrations of the free gas, in VASP (1 atoms): 45 s on 16 vCPUs (AMD EPYC).", "single points in r²SCAN+rVV10, then rev-vdW-DF2, then r²SCAN, then PBE0-D3(BJ), in VASP, 17 runs (1 to 106 atoms): 185 to 15,186 s each on 16 vCPUs (AMD EPYC, Intel Xeon).", "r²SCAN+rVV10 relaxation of the film alone, in VASP, 10 runs (105 atoms): 457 to 2,665 s each on 16 vCPUs (AMD EPYC, Intel Xeon).", "the search for sites and paths with the learned potential PET-MAD-S 1.6, 5 runs (106 atoms): 2,757 to 4,146 s each on 16 vCPUs (AMD EPYC).", "r²SCAN+rVV10 relaxation of the gas at a site, in VASP, 20 runs (106 atoms): 572 to 13,046 s each on 16 vCPUs (AMD EPYC, Intel Xeon).", "r²SCAN+rVV10 search for the saddle at a top, in VASP, 41 runs (106 atoms): 986 to 28,002 s each on 16 vCPUs (AMD EPYC, Intel Xeon).", "r²SCAN+rVV10 relaxations from both sides of the highest top, in VASP, 5 runs (106 atoms): 3,866 to 5,268 s each on 16 vCPUs (AMD EPYC, Intel Xeon).", "single points in r²SCAN+rVV10, in VASP, 10 runs (105 atoms): 953 to 3,856 s each on 16 vCPUs (AMD EPYC, Intel Xeon).", "r²SCAN+rVV10 vibrations of the gas in the held film, in VASP, 10 runs (106 atoms): 866 to 2,033 s each on 16 vCPUs (AMD EPYC, Intel Xeon).", "r²SCAN+rVV10 second search for a saddle, with the electrons converged to 1e-7 eV, in VASP (106 atoms): 3,595 s on 16 vCPUs (Intel Xeon).", "a search for the saddle at a top, in VASP, with no result as it passed its time limit: 28,804 s on 16 vCPUs (Intel Xeon).", "r²SCAN+rVV10 search for the saddle at a top, in VASP (106 atoms): 27,748 s on 32 vCPUs (AMD EPYC)."]}